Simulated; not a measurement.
{"formula": "EuGe2", "space_group": "Cmmm", "property": "phonon-limited electrical resistivity", "method": {"name": "An attempt at harmonic phonons and their coupling to each spin's electrons by linear response in PBEsol, without spin–orbit coupling", "program": "dft", "known_error": "It leaves out magnons and disorder of the spins, and in our tests it gave 0.24 to 0.79 times the measured resistivities of seven magnets that are ordered at 300 K, and Fe's current a polarisation of 21%, against 77% measured in a film (arXiv:2412.20531), but no crystal in those tests has f electrons among its bands."}, "notes": ["It's in PBEsol since we don't run r²SCAN's linear response on magnets.", "The remaining notes are on the crystal's structure and ground state.", "r²SCAN puts Eu's filled 4f levels too high, which narrows the gap of a compound of divalent Eu or closes it, and its volume can be 5% too small.", "r²SCAN can choose the wrong magnetic order in a metal."], "values": {"resistivity_300K_microohm_cm": null}, "structure": {"cell": {"a": 4.565, "b": 7.216, "c": 4.297}, "sites": [["Eu", "2a", 0, 0, 0], ["Ge", "4j", 0, 0.3275, 0.5]], "relaxed_in": "r²SCAN", "starting_structure": "a calculated one from the Materials Project"}, "ground_state": {"method": "r²SCAN", "program": "dft", "energy_above_hull_meV_per_atom": 54, "magnetic_order": "antiferromagnetic"}, "notes_on_the_results": {"notes": ["No value is given. Its phonons are real at the calculated wavevectors but come out imaginary between them, which can be a sign of a nearly unstable crystal, or only of interpolating a magnet's phonons. One such is 1.3i meV, at q = (0.19, 0, 0) in the reciprocal axes of the cell that is given, as folded into the magnetic cell's zone, which may be a real instability or the interpolation's fault. There were 4 runs, in which the phonons' mesh, the k-points and the Fermi surface's mesh stood for supercells of the following widths. At 12, 35 and 92 Å, some phonons came out imaginary between the calculated wavevectors. At 13, 27 and 107 Å, the same happened. At 16, 31 and 94 Å, the same happened. At 18, 36 and 97 Å, the same happened. No larger mesh was tried, by our limits on a calculation's memory and time. For the linear response, the crystal was first relaxed again in PBEsol, where its volume is 5.4% smaller and its cell's proportions change by 5%. The moments within its atoms' spheres are 2% below the ground state's. PBEsol treats the f electrons of Eu as ordinary band electrons, which is wrong where they are nearly localised.", "The remaining notes are on the crystal's structure and ground state.", "The crystal's relaxation began in space group P-3m1 with 3 atoms in the primitive cell, and didn't keep that symmetry.", "The crystal lies 54 meV per atom above another structure of this formula, one from the Materials Project in space group P-3m1."]}, "run_times": {"this_property": ["PBEsol single point, 2 runs (6 atoms, spin-polarised): 7 s (72 k-points) and 27 s (640 k-points) on 4 vCPUs.", "PBEsol relaxation (6 atoms, 280 k-points, spin-polarised, 6 steps): 8 s on 16 vCPUs (AMD EPYC).", "PBEsol DFPT electron–phonon coupling with its ground state and Boltzmann resistivity, stopped early after an imaginary phonon, 4 runs (6 atoms, spin-polarised): from 21 min (144 k-points, 18-point q-mesh) to 1.7 h (432 k-points, 54-point q-mesh) on 60 vCPUs (Intel Xeon), summing to 2.9 h.", "Together these used 173 vCPU-hours."]}}